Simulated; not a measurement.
{"material": "amorphous Si₇₆H₁₀N₇O₇ at 2.179 g/cm³", "family": "covalent amorphous films", "design": {"base": "Si", "second": "N", "second_percent": 7, "third": "O", "third_percent": 7, "fourth": "H", "fourth_percent": 10, "packing": 92}, "nominal_atomic_percent": {"H": 10.0, "N": 7.0, "O": 7.0, "Si": 76.0}, "method": "Learned potentials (NEPs) cooled 6 melts of about 106 atoms (starting temperature 2400 to 2600 K) at 5.3 to 23 K/ps, at the design's density. Of several coolings of each, the amorphous one of lowest energy was annealed by the learned potential PET-MAD. The amorphous ones were 6 from NEP89. r²SCAN+rVV10 then relaxed each glass's atoms at 0 K. Springs hindered gas molecules from forming while it was hot, and O from bonding to C or H. The density is an input. So fast a quench leaves far more dangling bonds than a real film has, and the composition may really crystallise or unmix. VASP then calculated the cells in r²SCAN+rVV10 at one k-point, without spin. A cell counts as relaxed if no force is over 0.15 eV/Å. A learned potential proposes how the ions follow a strain or a field, and directions in which it slides are pinned. That can leave one cell's modulus a fifth too high. The moduli are Voigt's averages, an upper bound. Neighbours are counted within 0.4 Å of the sum of their covalent radii but not across four-membered rings, and their means are over the atoms other than hydrogen. The mean bond length averages each kind of bond's median, and leaves out bonds to hydrogen. The formation energy is from the elements' crystals and molecules, whose runs had their own cutoff and k-meshes, with no correction. The electrons' responses are plain r²SCAN's. ε∞ and the Born charges are from our DFT code, by perturbation theory on a 6×6×6 mesh, and the ions' part of κ from its r²SCAN+rVV10 forces at one k-point, all with the cells as VASP had relaxed them. VASP's spectrum, of independent electrons on a 2×2×2 mesh, serves only to test each cell's gap and ε∞. No index is given.", "check_against_measurements": {"summary": "Against measurements on deposited films, at their measured densities, this method's mean error, and its root-mean-square error in a change, were: Young's modulus 15% high and 31% (9 cases, and 4 with no value); index 31% high and 76% (10 cases, and 7 with no value); dielectric constant κ 4% low and 23% (13 cases, and 1 with no value). Over amorphous materials of all sorts, they were 1% high and 2% for 50 bond lengths, and 1% high and 13% for 53 coordination numbers. The index did no better than predicting no change. No formation energy or thermal conductivity was compared. Those cases had ε∞, the Born charges and the forces from VASP, so κ with our DFT code's hasn't been compared with measurements.", "properties": {"Young's modulus": {"bar": "missed, with an error in a change of 31%, against a bar of 22% and 143% for predicting no change", "least_change_taken_as_resolved": "37%"}, "dielectric constant κ": {"bar": "missed, with an error in a change of 23%, against a bar of 15% and 40% for predicting no change", "least_change_taken_as_resolved": "27%"}, "mean bond length": {"bar": "missed, with an error in a change of 2.7% among films, against a bar of 2% and 22% for predicting no change", "least_change_taken_as_resolved": "4%"}, "mean coordination number": {"bar": "missed, with an error in a change of 13% (15% among films), against a bar of 10% and 69% for predicting no change", "least_change_taken_as_resolved": "17%"}}, "failed": {"refractive index": "an error in a change of 76%, against a bar of 3.5% and 18% for predicting no change"}}, "density_g_per_cm3": {"mean": 2.179, "standard_error": 0.0, "cells": 6}, "youngs_modulus_gpa": {"mean": 91.512, "standard_error": 1.351, "cells": 6}, "static_dielectric_constant": {"mean": 13.22, "standard_error": 1.325, "cells": 2}, "mean_coordination": {"mean": 3.74, "standard_error": 0.008, "cells": 6}, "mean_bond_length_angstrom": {"mean": 2.228, "standard_error": 0.005, "cells": 6}, "formation_energy_ev_per_atom": {"mean": -0.169, "standard_error": 0.011, "cells": 6}, "pressure_gpa": {"mean": -0.41, "standard_error": 0.314, "cells": 6}, "reuss_lower_bound_on_youngs_modulus_gpa": 89.262, "neighbours": {"H": {"N": {"number": 0.062, "median_distance_angstrom": 1.015}, "Si": {"number": 0.953, "median_distance_angstrom": 1.492}}, "N": {"H": {"number": 0.091, "median_distance_angstrom": 1.015}, "Si": {"number": 2.909, "median_distance_angstrom": 1.762}}, "O": {"Si": {"number": 2.0, "median_distance_angstrom": 1.641}}, "Si": {"H": {"number": 0.126, "median_distance_angstrom": 1.492}, "N": {"number": 0.264, "median_distance_angstrom": 1.762}, "O": {"number": 0.186, "median_distance_angstrom": 1.641}, "Si": {"number": 3.394, "median_distance_angstrom": 2.365}}}, "notes_on_the_results": {"remarks": ["Cell 1 gave no response to a field. Its gap in r²SCAN is under 0.25 eV on the spectrum's mesh. Defect levels often inflate such a cell's ε∞, so it has no ε∞ or κ.", "Cell 4 gave no response to a field. Its gap in r²SCAN is under 0.25 eV on the spectrum's mesh. Defect levels often inflate such a cell's ε∞, so it has no ε∞ or κ.", "HSE06's highest filled and lowest empty levels at Γ, which may be a defect's, lie 0.48, 0.96, 1.45, 0.40 eV apart in the cells. It puts the six levels on each side of the gap 0.41 eV further apart, on average, than r²SCAN does."]}, "run_times": ["melt and quenches on learned NEPs in LAMMPS, and an anneal on PET-MAD-S 1.6, 6 runs (105 to 108 atoms): 3,809 to 4,463 s each on 4 vCPUs (AMD EPYC).", "r²SCAN response to a field in our DFT code, 2 runs (105 to 108 atoms): 142 to 144 s each on one H100.", "r²SCAN+rVV10 force constants in our DFT code, along moves proposed by the learned potential PET-MAD-S 1.6, 2 runs (105 to 108 atoms): 272 to 364 s each on 8 vCPUs (AMD EPYC, Intel Xeon)."]}